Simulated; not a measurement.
{"formula": "HfTi2C", "space_group": "Cmmm", "property": "orbital make-up of the electronic states", "method": {"name": "r²SCAN, with Löwdin's projections of the states", "program": "our DFT code", "known_error": "In our tests on 61 crystals, our DFT code and VASP agreed within 0.05 eV on a centre and 1 point on a share nine times in ten, but another choice of orbitals often changes a share by 10 to 60% of itself, and typically moves a centre by 0.1 eV, or by 0.3 for an early metal's d and 0.7 for a metal's p."}, "notes": ["Our DFT code projects the states on free atoms' orbitals, made orthogonal by Löwdin's method, and our own script averages over energy, so counts and shares are approximate.", "A shell's centre is the mean energy of the middle 80% of its filled states, over all its element's atoms, and its marks are the means around their 10% and 90% points. Its count includes its share of the bonds, so a formally empty shell has one too.", "Energies are from the Fermi level, and states are counted down to −17 eV. A shell may have gaps between its marks, so its centre is a mean and needn't be a level. Weight in a distant band can pull a mark far out, and the centre too.", "Densities of states are of both spins, and are converged to about 5%, except beside narrow peaks and in dips. Those at the Fermi level are averaged over about 0.1 eV, so beside a steep edge they take in its tail.", "The rest of the states lies in shells that aren't named, such as most elements' outer s, or in no orbital, as between the atoms. Most metals' empty p shells aren't projected on, so their neighbours' counts and shares take in part of that weight.", "These states are calculated without spin–orbit coupling, which would split Hf 5d."], "structure": {"cell": {"a": 4.618, "b": 8.758, "c": 3.089}, "sites": [["Hf", "2a", 0, 0, 0], ["Ti", "4j", 0, 0.3387, 0.5], ["C", "2b", 0.5, 0, 0]], "relaxed_in": "r²SCAN", "starting_structure": "a calculated one from the Alexandria database"}, "values": {"filled_shells": {"Hf 5d": {"electrons_per_atom": 3.0, "centre_eV": -1.69, "lower_mark_eV": -5.5, "upper_mark_eV": -0.4}, "Ti 3d": {"electrons_per_atom": 2.8, "centre_eV": -1.46, "lower_mark_eV": -4.6, "upper_mark_eV": -0.3}, "C 2p": {"electrons_per_atom": 3.4, "centre_eV": -3.27, "lower_mark_eV": -4.6, "upper_mark_eV": -1.6}}, "states_at_the_fermi_level_per_eV_per_atom": 0.72, "mean_states_per_eV_per_atom_in_ranges_from_the_fermi_level": {"−1.5 to 0 eV": 1.08, "−0.3 to 0 eV": 0.78, "0 to 0.3 eV": 0.65, "0 to 1.5 eV": 0.71}, "shares_at_the_fermi_level_percent": {"Ti 3d": 67, "Hf 5d": 21, "C 2p": 4, "the rest": 8}, "states_at_the_fermi_level_per_eV_per_atom_of_its_element": {"Hf 5d": 0.6, "Ti 3d": 0.98, "C 2p": 0.11}}, "ground_state": {"method": "r²SCAN", "program": "our DFT code", "energy_above_hull_meV_per_atom": 77, "magnetic_order": "none"}, "notes_on_the_results": {"notes": ["Within 1.5 eV of the Fermi level the density of states, per eV and atom and averaged over about 0.1 eV, is highest (1.47) at −0.65 eV. It stays above half of that from −1.33 to −0.08 eV. Within 1.5 eV of the Fermi level it is lowest (0.42) at +0.50 eV."]}, "run_times": {"this_property": ["Our DFT code, r²SCAN single point with density of states (4 atoms, 972 k-points, 5,376-point k-mesh for the density of states): 33 s on 4 vCPUs (AMD EPYC)."]}}